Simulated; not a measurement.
{"film": "amorphous In–Mg–Zn oxide (In:Mg:Zn = 3:1:2)", "defect": "one added H", "series": "Added H atoms in amorphous In–Mg–Zn oxide (In:Mg:Zn = 3:1:2), from site to site", "method": "Plane-wave PAW DFT in our DFT code, at the one k-point (¼, ¼, ¼) and at the film's own fixed lattice. r²SCAN found the structures, with the middle of a smooth cutoff at 330 eV in the searches and then at 540 eV. HSE06, DD-PBE0 and HISS are single points at those structures, at 510 eV. DD-PBE0 has 1/ε∞ = 0.265 of exact exchange, by the film's calculated ε∞, and HISS is a double range-separated hybrid. An even number of electrons was relaxed without spin, and then tested for a lower magnetic state in r²SCAN, but in the hybrids only at saddles with a narrow gap. \"HSE06, relaxed\" is no single point, but has each structure converged again in HSE06. At each charge DFT relaxed starting structures about the site, and for a full shell that stayed there a learned potential proposed more. The lowest form at the site was taken, which needn't be the lowest in the cell. Where hops were searched, it then settled, step by step, into any lower minimum that it reaches with its electrons kept, either over less than 0.2 eV or, if that minimum is no hop away, by a way no higher than its lowest hop. Values are for the settled form unless they say otherwise. H was searched throughout one sphere, of radius 3.5 Å about an O, so its forms lie at different places. At +1 it's a hydroxyl. At −1 it was searched as H⁻ on metal, and separately as a hydroxyl beside two electrons that metals trap within 4.2 Å of the H, and a level takes the lower of those in each method unless it says otherwise. That second search mostly began by drawing two metals together as the O between them made way, or by making room for a lone pair on any Sn, Sb or Ge. It had no learned potential, hops or settling, so how fast its form arises is unknown, and charge 0 wasn't started from it. A hop moves an O or H by over 1.5 Å to another site, or changes what an H is bonded to. It keeps any trapped electrons at every minimum and saddle on its way, and in r²SCAN has a barrier back of at least 0.15 eV. Its barrier is r²SCAN's highest saddle over the start, with no zero-point energy or correction for images. Where it has several, those within 0.1 eV of that one were tested too, and some lower ones, as where its prefactor is large. Its rate adds the waiting time over any of them that lengthens the wait by a quarter or more in some method. An untested one may still be the slowest. A rate is along that one way, and counts no time in any minimum but the start. A hop's end may fall further. A single hop may be undone, so these aren't the activation energies of diffusion. Climbing-image nudged elastic bands (NEBs) ran towards the likeliest neighbouring minima. A saddle was sought at each hump, and any that converged was relaxed down both sides, until saddles, or NEBs with no hump, joined the two ends, or a few rounds had run. The lowest hops found are given, with each sort of end in turn. Rates are from harmonic transition-state theory with quantum modes and no thermal expansion, times Skodje and Truhlar's tunnelling factor for a parabolic barrier. A prefactor is one saddle's rate divided by exp(−barrier/kT), so it includes the zero-point energy, which the barrier leaves out. Every method's rate has r²SCAN's prefactor, in which any other mode within 15 cm⁻¹ of zero counts as 15. The modes are the whole cell's, at the lower cutoff. Structures and charges are r²SCAN's. A metal counts as bonded to O and to H within 2.65 and 2.45 Å for In, 2.65 and 2.45 Å for Mg and 2.5 and 2.25 Å for Zn. A bond to O is broken or made if it passes that by 0.15 Å on both sides. Coordinates are in Å from the O, the vacant site, the H or the middle of two H.", "film's_making": "The film is modelled by 6 cubic and periodic cells of 162 atoms, with no surface and no hydrogen of their own. They're fully oxidised (In at +3, Mg at +2, Zn at +2), so no cation dopes them, and they have no carriers. A learned potential cooled each from a melt, at 30 K/ps from 1,900 to 700 K, at no pressure. Its cations began mixed at random, and cells so small can't show whether they would separate. 1 more of this film's cells was dropped for beginning to crystallise. r²SCAN relaxed the cells to zero pressure, though a cube keeps a shear stress, mostly of 1 to 2 GPa, and aged them: it put a vacancy (neutral, and +2) or a proton at each O, or a hydride beside each metal atom, relaxed, undid that and relaxed again, and kept forms that were over 0.04 eV lower with no O–O or metal–metal bond. A wider search can still find lower ones. A sputtered or ALD film isn't made so, and its structure may differ.", "known_errors": "A random sample of defects was repeated, across some tens of amorphous oxides of In or Sn with various other cations. At the same structures, 55 r²SCAN barriers differed in VASP by 0.04 eV (root mean square; 5% of their mean). Against the RPA at the same structures, 227 barriers differed by 14% of their mean in r²SCAN, 8% in HSE06, 7% in DD-PBE0 and 18% in HISS (root mean squares). On average r²SCAN's were 7% lower, and HISS's 7% higher. The following tests are of the same methods in amorphous In–Ga–Zn oxides, and not in this film. At 34 sites r²SCAN's search was repeated with twice the effort and another seed. Of their 50 lowest barriers, 37 stayed within 0.05 eV. The rest moved by a median of 24%, and three several-fold, mostly as the defect began in another form. At the full cutoff and with opposite finite differences, 12 hops' r²SCAN prefactors moved by 0.08 of a decade (root mean square; 20%), but the harmonic approximation itself wasn't tested. Converged again in cells eight times as large, in r²SCAN at the lower cutoff, 61 barriers moved by 0.10 eV (root mean square; 12% of their mean), and most where the defect rearranges the film widely. Nine more had saddles whose filled level lay over r²SCAN's conduction edge or within 0.3 eV of it, and at least four of those ionised. Even with their electrons kept at the defect, the nine fell by 25% on average (17% in HSE06 at those structures), and two by over 75%. ", "lab_check": "Nothing that this method gives for defects in this film has been checked against measurements. Against six measured amorphous oxides with Sn or Mg, HSE06's gaps were on average 31% too narrow, and HISS's and DD-PBE0's 12 and 15% off (root mean squares). What follows is of the same method in oxides of In, Ga and Zn alone. We found no measurement of single hops in a film, or of H⁻'s, so only H⁺'s long-range diffusion was tested. For H⁺ in crystalline In₂O₃, HSE06's diffusivity at 450 °C was 6 times the measured one, within our bar of 30 times, but its activation energy was 44% (0.21 eV) too high, which misses our bar of 25%. In amorphous InGaZnO₄, HSE06's diffusivity (a geometric mean of eight cells) was off from four measured ones by a factor of 12 (from the logarithms' root mean square), within the bar of 30, being about 12 times too low at 100 °C and 19 times too high at 400. Its activation energy was 54% (0.44 eV) over the slope through those four, which misses the bar of 25%, and the other methods' were 46 to 68% over. The search was widened after the first comparison, in which HSE06 had a factor of 14 and 61%. The four are from one study, by way of a later paper's figure, of films rich in H whose ratio we took to be 1:1:1, and don't lie on one line: deuterium's slope up to 200 °C is 0.89 eV, and H's from 300 °C is 1.29. In crystalline ZnO, where we set no bar as measured slopes disagree, HSE06's diffusivity at 300 °C was about 85 times two measured ones, which traps may lower. Models of films' anneals and transistors' drift that were built on like calculations have missed their tests against measurements.", "cell": {"atoms": "In36 Mg12 Zn24 O90", "side_Å": 12.78, "film's_density_g/cm³": 5.93}, "site": "cell 5, site 95, an O that was chosen at random, apart from its cell's others", "charges": [{"charge": "+1", "start": {"hydrogen_is": "a hydroxyl", "hydrogen": [{"nearest_O_Å": 0.986, "next_O_Å": 1.84, "between_those_O_Å": 2.77, "nearest_O's_metals": "Mg at 1.99 Å (4 O), In at 2.15 Å (5 O)", "Bader_charge_e": 0.6}]}, "search": "18 relaxations at neighbouring places, 29 NEBs and 40 saddles", "hops": [{"hop": "the proton moves to another O", "saddles_on_the_way": 2, "H_moves_Å": [1.96], "film's_change": {"furthest_move": "In by 1.01 Å", "move_over_0.5_Å": "1 In, 1 Mg, 1 Zn and 3 O", "bonds_broken": "1 Zn–O", "bonds_made": "2 In–O and 2 Mg–O"}, "saddle": {"its_unstable_mode_moves_most": "H", "hydrogen": [{"nearest_O_Å": 1.206, "next_O_Å": 1.27, "between_those_O_Å": 2.46, "nearest_O's_metals": "Mg at 2.02 Å (5 O), In at 2.12 Å (4 O), In at 2.23 Å (6 O)", "Bader_charge_e": 0.61}], "atoms_within_3.5_Å_of_the_moving_H_xyz": "H 0.00 0.00 0.00; O -0.60 0.98 0.38; O 0.85 -0.84 -0.42; Mg -0.49 2.04 -1.34; In 0.48 1.12 2.19; Mg 2.32 0.18 -1.27; O -0.99 0.66 -2.61; O 1.51 1.91 -1.56; In -0.01 -1.08 -2.74; O -2.44 -0.85 1.49; In -2.36 -2.08 -0.18; In 1.07 -2.97 -0.27; In -2.62 1.24 1.28; O -0.73 -2.67 -1.58; O 2.29 1.85 1.43; O 1.15 -0.60 3.25", "imaginary_wavenumber_cm⁻¹": 976}, "end": {"hydrogen_is": "a hydroxyl", "hydrogen": [{"nearest_O_Å": 0.98, "next_O_Å": 1.91, "between_those_O_Å": 2.7, "nearest_O's_metals": "In at 2.16 Å (6 O), In at 2.20 Å (6 O), Mg at 2.26 Å (6 O)", "Bader_charge_e": 0.58}]}, "end_over_the_start_eV": {"r²SCAN": -0.16, "HSE06": -0.12, "DD-PBE0": -0.12, "HISS": -0.13, "HSE06, relaxed": -0.13}, "barrier_eV": {"r²SCAN": 0.27, "HSE06": 0.34, "DD-PBE0": 0.35, "HISS": 0.44, "HSE06, relaxed": 0.34}, "barrier's_range_across_methods": {"eV": 0.17, "percent_of_their_mean": 49}, "zero-point_change_eV": -0.14, "other_saddles_that_slow_it": [{"over_r²SCAN's_highest_eV": {"r²SCAN": -0.07, "HSE06": -0.1, "DD-PBE0": -0.11, "HISS": -0.17}, "imaginary_wavenumber_cm⁻¹": 77, "zero-point_change_eV": 0.0, "prefactor_THz": {"100 °C": 2.0, "250 °C": 2.1, "400 °C": 2.1}}], "rates": {"100 °C": {"prefactor_THz": 220.0, "log10_of_the_rate_per_second": {"r²SCAN": 9.5, "HSE06": 9.0, "DD-PBE0": 8.9, "HISS": 8.2, "HSE06, relaxed": 9.0}, "range_in_decades": 1.3, "H's_rate_over_D's": 1.1}, "250 °C": {"prefactor_THz": 78.0, "log10_of_the_rate_per_second": {"r²SCAN": 10.3, "HSE06": 9.9, "DD-PBE0": 9.9, "HISS": 9.4, "HSE06, relaxed": 9.9}, "range_in_decades": 0.9, "H's_rate_over_D's": 1.1}, "400 °C": {"prefactor_THz": 45.0, "log10_of_the_rate_per_second": {"r²SCAN": 10.7, "HSE06": 10.4, "DD-PBE0": 10.4, "HISS": 10.0, "HSE06, relaxed": 10.4}, "range_in_decades": 0.7, "H's_rate_over_D's": 1.1}}, "notes": ["Its rates, and H's over D's (in r²SCAN), count the other saddle given too, while the barrier and the prefactor beside them are those of r²SCAN's highest alone. A height over it is from single points at both saddles, as the search left them, with spin tested only at a narrow gap. Relaxed HSE06 takes HSE06's."]}, {"hop": "the proton moves to another O", "saddles_on_the_way": 2, "H_moves_Å": [1.88], "film's_change": {"furthest_move": "O by 0.85 Å", "move_over_0.5_Å": "4 O, 2 In, 1 Zn and 1 Mg", "bonds_broken": "2 In–O and 1 Zn–O", "bonds_made": "2 In–O, 1 Mg–O and 2 Zn–O"}, "saddle": {"its_unstable_mode_moves_most": "H", "hydrogen": [{"nearest_O_Å": 1.209, "next_O_Å": 1.23, "between_those_O_Å": 2.42, "nearest_O's_metals": "Mg at 2.13 Å (5 O), In at 2.14 Å (5 O), In at 2.27 Å (5 O)", "Bader_charge_e": 0.56}], "atoms_within_3.5_Å_of_the_moving_H_xyz": "H 0.00 0.00 0.00; O -0.03 0.01 1.21; O 0.32 0.13 -1.18; Mg 1.11 1.51 0.22; In -0.03 -2.11 0.85; O -1.79 -1.65 -0.36; In -1.76 -0.04 -1.77; Zn 1.65 -1.23 -1.76; O 1.84 -2.26 -0.11; O 0.29 3.07 -0.55; O -2.15 2.03 1.20; In -0.79 1.57 2.68; O -1.89 2.02 -1.94; O 1.06 2.56 2.09", "imaginary_wavenumber_cm⁻¹": 867}, "end": {"hydrogen_is": "a hydroxyl", "hydrogen": [{"nearest_O_Å": 0.991, "next_O_Å": 1.71, "between_those_O_Å": 2.66, "nearest_O's_metals": "Zn at 2.07 Å (4 O), Mg at 2.24 Å (5 O), In at 2.25 Å (5 O)", "Bader_charge_e": 0.55}]}, "end_over_the_start_eV": {"r²SCAN": 0.73, "HSE06": 0.68, "DD-PBE0": 0.68, "HISS": 0.67, "HSE06, relaxed": 0.68}, "barrier_eV": {"r²SCAN": 0.9, "HSE06": 0.86, "DD-PBE0": 0.87, "HISS": 0.88, "HSE06, relaxed": 0.86}, "barrier's_range_across_methods": {"eV": 0.03, "percent_of_their_mean": 4}, "zero-point_change_eV": -0.08, "rates": {"100 °C": {"prefactor_THz": 18.0, "log10_of_the_rate_per_second": {"r²SCAN": 1.2, "HSE06": 1.6, "DD-PBE0": 1.5, "HISS": 1.4, "HSE06, relaxed": 1.6}, "range_in_decades": 0.5, "H's_rate_over_D's": 3.7}, "250 °C": {"prefactor_THz": 6.9, "log10_of_the_rate_per_second": {"r²SCAN": 4.2, "HSE06": 4.5, "DD-PBE0": 4.5, "HISS": 4.4, "HSE06, relaxed": 4.5}, "range_in_decades": 0.3, "H's_rate_over_D's": 2.6}, "400 °C": {"prefactor_THz": 4.2, "log10_of_the_rate_per_second": {"r²SCAN": 5.9, "HSE06": 6.2, "DD-PBE0": 6.1, "HISS": 6.0, "HSE06, relaxed": 6.2}, "range_in_decades": 0.3, "H's_rate_over_D's": 2.2}}}, {"hop": "the proton moves to another O", "saddles_on_the_way": 2, "H_moves_Å": [3.77], "film's_change": {"furthest_move": "In by 1.17 Å", "move_over_0.5_Å": "1 In and 1 O", "bonds_made": "2 In–O"}, "saddle": {"its_unstable_mode_moves_most": "H", "hydrogen": [{"nearest_O_Å": 1.149, "next_O_Å": 1.34, "between_those_O_Å": 2.47, "nearest_O's_metals": "Mg at 2.04 Å (4 O), In at 2.19 Å (5 O), In at 2.37 Å (6 O)", "Bader_charge_e": 0.56}], "atoms_within_3.5_Å_of_the_moving_H_xyz": "H 0.00 0.00 0.00; O -0.54 -0.88 -0.51; O 0.31 1.18 0.55; Mg 0.51 0.07 -1.98; In -1.77 0.26 1.17; In 2.37 0.44 0.79; O 2.07 -1.66 0.72; Zn 0.54 -2.00 1.85; O 2.35 0.53 -1.39; O -0.44 1.71 -2.23; O -0.78 -0.85 2.63; Mg -0.01 2.93 -0.73; O -2.78 1.36 -0.19; In -0.59 -3.05 -0.81", "imaginary_wavenumber_cm⁻¹": 810}, "end": {"hydrogen_is": "a hydroxyl", "hydrogen": [{"nearest_O_Å": 0.968, "next_O_Å": 2.54, "between_those_O_Å": 3.44, "nearest_O's_metals": "Mg at 2.13 Å (5 O), In at 2.40 Å (6 O), In at 2.62 Å (5 O)", "Bader_charge_e": 0.54}]}, "end_over_the_start_eV": {"r²SCAN": -0.24, "HSE06": -0.34, "DD-PBE0": -0.35, "HISS": -0.48, "HSE06, relaxed": -0.34}, "barrier_eV": {"r²SCAN": 0.91, "HSE06": 0.87, "DD-PBE0": 0.87, "HISS": 0.84, "HSE06, relaxed": 0.87}, "barrier's_range_across_methods": {"eV": 0.07, "percent_of_their_mean": 8}, "zero-point_change_eV": -0.07, "rates": {"100 °C": {"prefactor_THz": 22.0, "log10_of_the_rate_per_second": {"r²SCAN": 1.0, "HSE06": 1.6, "DD-PBE0": 1.6, "HISS": 2.0, "HSE06, relaxed": 1.5}, "range_in_decades": 1.0, "H's_rate_over_D's": 3.9}, "250 °C": {"prefactor_THz": 8.9, "log10_of_the_rate_per_second": {"r²SCAN": 4.1, "HSE06": 4.6, "DD-PBE0": 4.6, "HISS": 4.8, "HSE06, relaxed": 4.5}, "range_in_decades": 0.7, "H's_rate_over_D's": 2.6}, "400 °C": {"prefactor_THz": 5.6, "log10_of_the_rate_per_second": {"r²SCAN": 5.9, "HSE06": 6.2, "DD-PBE0": 6.2, "HISS": 6.4, "HSE06, relaxed": 6.2}, "range_in_decades": 0.5, "H's_rate_over_D's": 2.2}}}]}, {"charge": "−1", "start": {"hydrogen_is": "H on metal", "hydrogen": [{"nearest_O_Å": 2.36, "its_metals": "In at 1.77 Å (5 O), Zn at 2.05 Å (4 O), In at 2.38 Å (5 O)", "Bader_charge_e": -0.44}]}, "search": "61 relaxations at neighbouring places, 32 NEBs and 35 saddles", "ionising": "It can give electrons to the conduction band, as it becomes a hydroxyl. In r²SCAN the lowest such way found has its top 0.61 eV over the start. That is only an upper bound, and has no rate, since the band lies well over its true edge at this k-point.", "hops": [{"hop": "H moves among the metals", "saddles_on_the_way": 2, "at_the_highest": "a rearrangement on the way", "H_moves_Å": [1.92], "film's_change": {"furthest_move": "Zn by 0.86 Å", "move_over_0.5_Å": "3 Zn and 2 O", "bonds_broken": "1 In–O and 3 Zn–O", "bonds_made": "1 In–O, 1 Mg–O and 2 Zn–O"}, "saddle": {"its_unstable_mode_moves_most": "Zn", "hydrogen": [{"nearest_O_Å": 2.349, "its_metals": "In at 1.77 Å (5 O), Zn at 2.00 Å (4 O), In at 2.43 Å (5 O)", "Bader_charge_e": -0.44}], "moving_O's_metals": "Mg at 1.99 Å (5 O), Mg at 2.00 Å (5 O), In at 2.15 Å (5 O)", "atoms_within_3.5_Å_of_the_moving_O_xyz": "O 0.00 0.00 0.00; Mg -0.24 -1.27 -1.51; Mg -0.89 0.15 1.78; In 2.09 0.23 -0.44; Zn 0.66 -2.15 1.10; Zn -1.14 2.21 -0.56; O 1.48 -0.54 -2.29; O 0.68 1.07 2.65; O -0.09 -1.50 2.62; O -2.09 -0.53 -2.12; O -2.81 -0.37 1.08; O 2.48 -1.72 0.48; O 2.57 1.96 0.55; O 0.17 -3.38 -0.26", "imaginary_wavenumber_cm⁻¹": 122}, "end": {"hydrogen_is": "H on metal", "hydrogen": [{"nearest_O_Å": 2.257, "its_metals": "In at 1.78 Å (4 O), Zn at 1.84 Å (3 O)", "Bader_charge_e": -0.39}]}, "end_over_the_start_eV": {"r²SCAN": 0.13, "HSE06": 0.24, "DD-PBE0": 0.25, "HISS": 0.35, "HSE06, relaxed": 0.22}, "barrier_eV": {"r²SCAN": 0.35, "HSE06": 0.43, "DD-PBE0": 0.44, "HISS": 0.53, "HSE06, relaxed": 0.42}, "barrier's_range_across_methods": {"eV": 0.18, "percent_of_their_mean": 42}, "zero-point_change_eV": -0.03, "other_saddles_that_slow_it": [{"over_r²SCAN's_highest_eV": {"r²SCAN": -0.17, "HSE06": -0.17, "DD-PBE0": -0.17, "HISS": -0.15}, "imaginary_wavenumber_cm⁻¹": 55, "zero-point_change_eV": -0.04, "prefactor_THz": {"100 °C": 67.0, "250 °C": 60.0, "400 °C": 58.0}}], "rates": {"100 °C": {"prefactor_THz": 460.0, "log10_of_the_rate_per_second": {"r²SCAN": 10.0, "HSE06": 8.8, "DD-PBE0": 8.7, "HISS": 7.5, "HSE06, relaxed": 8.9}, "range_in_decades": 2.5, "H's_rate_over_D's": 1.0}, "250 °C": {"prefactor_THz": 450.0, "log10_of_the_rate_per_second": {"r²SCAN": 11.3, "HSE06": 10.4, "DD-PBE0": 10.3, "HISS": 9.4, "HSE06, relaxed": 10.5}, "range_in_decades": 1.8, "H's_rate_over_D's": 1.0}, "400 °C": {"prefactor_THz": 450.0, "log10_of_the_rate_per_second": {"r²SCAN": 11.9, "HSE06": 11.3, "DD-PBE0": 11.2, "HISS": 10.5, "HSE06, relaxed": 11.3}, "range_in_decades": 1.4, "H's_rate_over_D's": 1.0}}, "notes": ["Its rates, and H's over D's (in r²SCAN), count the other saddle given too, while the barrier and the prefactor beside them are those of r²SCAN's highest alone. A height over it is from single points at both saddles, as the search left them, with spin tested only at a narrow gap. Relaxed HSE06 takes HSE06's."]}, {"hop": "H moves among the metals", "saddles_on_the_way": 4, "at_the_highest": "a rearrangement on the way", "H_moves_Å": [2.56], "film's_change": {"furthest_move": "O by 1.12 Å", "move_over_0.5_Å": "6 O and 1 Mg", "bonds_broken": "3 In–O and 2 Zn–O", "bonds_made": "3 In–O and 2 Mg–O"}, "saddle": {"its_unstable_mode_moves_most": "Zn", "hydrogen": [{"nearest_O_Å": 2.302, "its_metals": "In at 1.80 Å (5 O), Zn at 2.09 Å (4 O), In at 2.11 Å (5 O)", "Bader_charge_e": -0.45}], "moving_O's_metals": "Mg at 1.98 Å (5 O), Mg at 1.98 Å (5 O), In at 2.12 Å (5 O)", "atoms_within_3.5_Å_of_the_moving_O_xyz": "O 0.00 0.00 0.00; Mg -0.24 -1.30 -1.48; Mg -0.86 0.16 1.78; In 2.06 0.27 -0.44; Zn 0.69 -2.20 1.15; Zn -1.19 2.31 -0.57; O 1.47 -0.51 -2.31; O 0.75 1.04 2.59; O -2.09 -0.51 -2.10; O 2.47 -1.68 0.47; O -2.81 -0.32 1.09; O -0.11 -1.52 2.64; O 2.58 2.00 0.54; O 0.14 -3.33 -0.28", "imaginary_wavenumber_cm⁻¹": 123}, "end": {"hydrogen_is": "H on metal", "hydrogen": [{"nearest_O_Å": 2.453, "its_metals": "Zn at 1.57 Å (3 O), Mg at 2.00 Å (5 O), In at 2.13 Å (5 O)", "Bader_charge_e": -0.52}]}, "end_over_the_start_eV": {"r²SCAN": 0.0, "HSE06": 0.07, "DD-PBE0": 0.07, "HISS": 0.07, "HSE06, relaxed": 0.06}, "barrier_eV": {"r²SCAN": 0.38, "HSE06": 0.51, "DD-PBE0": 0.53, "HISS": 0.65, "HSE06, relaxed": 0.51}, "barrier's_range_across_methods": {"eV": 0.27, "percent_of_their_mean": 53}, "zero-point_change_eV": -0.04, "other_saddles_that_slow_it": [{"over_r²SCAN's_highest_eV": {"r²SCAN": -0.03, "HSE06": -0.08, "DD-PBE0": -0.08, "HISS": -0.12}, "imaginary_wavenumber_cm⁻¹": 122, "zero-point_change_eV": -0.03, "prefactor_THz": {"100 °C": 460.0, "250 °C": 450.0, "400 °C": 450.0}}, {"over_r²SCAN's_highest_eV": {"r²SCAN": -0.04, "HSE06": -0.08, "DD-PBE0": -0.09, "HISS": -0.13}, "imaginary_wavenumber_cm⁻¹": 159, "zero-point_change_eV": -0.05, "prefactor_THz": {"100 °C": 230.0, "250 °C": 190.0, "400 °C": 180.0}}], "rates": {"100 °C": {"prefactor_THz": 520.0, "log10_of_the_rate_per_second": {"r²SCAN": 9.3, "HSE06": 7.7, "DD-PBE0": 7.5, "HISS": 5.8, "HSE06, relaxed": 7.8}, "range_in_decades": 3.4, "H's_rate_over_D's": 1.1}, "250 °C": {"prefactor_THz": 500.0, "log10_of_the_rate_per_second": {"r²SCAN": 10.6, "HSE06": 9.6, "DD-PBE0": 9.5, "HISS": 8.3, "HSE06, relaxed": 9.6}, "range_in_decades": 2.3, "H's_rate_over_D's": 1.1}, "400 °C": {"prefactor_THz": 490.0, "log10_of_the_rate_per_second": {"r²SCAN": 11.4, "HSE06": 10.6, "DD-PBE0": 10.5, "HISS": 9.6, "HSE06, relaxed": 10.6}, "range_in_decades": 1.7, "H's_rate_over_D's": 1.1}}, "notes": ["Its rates, and H's over D's (in r²SCAN), count the other saddles given too, while the barrier and the prefactor beside them are those of r²SCAN's highest alone. A height over it is from single points at both saddles, as the search left them, with spin tested only at a narrow gap. Relaxed HSE06 takes HSE06's."]}]}], "note_on_the_runs": "A run of rough relaxations has up to four, with the time of all and the steps of the longest.", "run_times": ["rough r²SCAN relaxations of a search, in our DFT code, 22 runs (163 atoms): 216 to 1,252 s each on 4 vCPUs (AMD EPYC, Intel Xeon).", "rough r²SCAN bands, with their saddles and descents, in our DFT code, 61 runs (163 atoms): 207 to 8,771 s each on 4 vCPUs (AMD EPYC, Intel Xeon).", "r²SCAN saddle search and single point, in our DFT code, 6 runs (163 atoms): 190 to 866 s each on 8 vCPUs (AMD EPYC, Intel Xeon).", "single points in HSE06, DD-PBE0, HISS, with the search for lower states, in our DFT code, 10 runs (163 atoms): 39 to 77 s each on one H100.", "HSE06 saddle search and single point, in our DFT code, 5 runs (163 atoms): 30 to 41 s each on one H100.", "r²SCAN relaxation and single point, in our DFT code, 5 runs (163 atoms): 158 to 282 s each on 8 vCPUs (AMD EPYC, Intel Xeon).", "HSE06 relaxation and single point, in our DFT code, 5 runs (163 atoms): 22 to 37 s each on one H100.", "the whole cell's rough r²SCAN force constants, by finite differences, in our DFT code, 11 runs (163 atoms): 176 to 231 s each on one H100.", "single points in r²SCAN, HSE06, DD-PBE0, HISS, with the search for lower states, in our DFT code, 7 runs (163 atoms): 40 to 69 s each on one H100."]}